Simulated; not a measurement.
{"material": "Fd-3m HfMo₂(111) on P4/mmm TiAl(001)", "family": "joints between two conductors", "design": {"substrate": "TiAl", "film": "HfMo2", "fit": 1}, "method": "One abrupt interface between two stoichiometric slabs in vacuum, at 0 K, with the film strained to the substrate. Indices are on the axes of each space group's standard setting. Each crystal was relaxed beforehand in r²SCAN+rVV10 in VASP. The learned potential PET-MAD ranked its faces and endings, and with D3 chose the arrangement, and but for magnetic metals and some other magnets set the film's thinning and inner displacements and each slab's far face, which DFT holds as they are. r²SCAN+rVV10 in our DFT code (PAW, 480 eV, dipole correction) relaxed up to 6 Å on each side of the interface, and the same atoms of each slab alone, for up to three pairs of endings. The values are those of the pair with the highest work of separation less the cost of its two cuts, which is the potential's less what the bare slabs gain in DFT.", "check_against_measurements": {"summary": "The works were compared with published values for 30 pairs. The 6 pairs of solid elements, whose values rest on estimated surface energies, were 0.27 J/m² off (root mean square), but the 24 of a metal on a carbide, nitride or boride, mostly measured as liquid drops and then raised by 28% (the median by which the solid metals' calculated surface energies exceed their liquids' measured surface tensions), were 1.3 J/m² too high on average, and their differences hardly beat predicting none (1.15 against 1.26 J/m²). The work functions of 41 faces, nearly all of elements, were 0.31 eV off, and 0.11 eV too low on average. Works between other compounds, and the distance, are unchecked. About a fifth of the library was added after this comparison: most of its magnets, ordered alloys and semimetals, every crystal of over 24 atoms, and those with Pr, Nd or a noble gas.", "properties": {"work of separation": {"bar": "missed, with an error in a change of 1.18 J/m², against a bar of 0.45 and 1.44 for predicting no change", "least_change_taken_as_resolved": "1.45 J/m²"}, "contact potential": {"bar": "missed, with an error in a change of 0.41 eV, against a bar of 0.30 and 0.82 for predicting no change", "least_change_taken_as_resolved": "0.45 eV"}}}, "warnings": ["Nothing tests how far the two crystals would react in time, or whether this interface could be grown. Other faces, endings or oxygen contents can give very different values."], "caution": "Some of these results are doubtful; see the notes after them.", "substrate": {"formula": "TiAl", "space_group": "P4/mmm", "lattice_lengths_A": [2.806, 2.806, 4.061], "face": "(001)", "cells_in_the_ending": 1, "outer_planes_before_relaxing": "Ti, Al at 2.0 Å", "on_the_relaxed_bare_face": "each element's outermost atom lies at a depth of 0.0 Å for Ti and 1.9 Å for Al", "bare_work_function_eV": 4.7}, "film": {"formula": "HfMo2", "space_group": "Fd-3m", "lattice_lengths_A": [7.535, 7.535, 7.535], "face": "(111)", "cells_in_the_ending": 1, "outer_planes_before_relaxing": "Mo₃, Hf at 1.6 Å, Mo at 2.2 Å, Hf at 2.7 Å", "on_the_relaxed_bare_face": "each element's outermost atom lies at a depth of 0.0 Å for Mo and 1.6 Å for Hf", "note": "The lattice lengths are the unstrained crystal's, and the bare levels the strained film's.", "bare_work_function_eV": 4.85}, "fit": "5 cells of HfMo₂(111) on 15 of TiAl(001), with [1-21] along [130], in 118.1 Å² and 180 atoms; the film is strained by −0.1% and −3.8% in the plane and +1.7% along its normal", "values": {"work_of_separation_J_per_m2": 5.31, "shortest_distance_across_A": 2.59, "contact_potential_eV": 0.15}, "standard_errors": {}, "definitions": {"work_of_separation_J_per_m2": "The energy to part the interface into two relaxed slabs, with the film still strained.", "shortest_distance_across_A": "The shortest distance between an atom of the substrate and one of the film.", "contact_potential_eV": "The film's work function less the substrate's, on the bare faces that join."}, "search": ["the learned potential PET-MAD, with D3's dispersion, relaxed 48 placings of 6 pairs of endings, and has a work of separation of 5.49 J/m² for this one", "TiAl ends, before relaxing and in one cell of its face, in Ti, Al at 2.0 Å", "HfMo₂ ends, before relaxing and in one cell of its face, in Mo₃, Hf at 1.6 Å, Mo at 2.2 Å, Hf at 2.7 Å"], "other_endings": ["in the same DFT with HfMo₂ ending in Hf, Mo at 0.5 Å, Hf at 1.1 Å, Mo₃ at 2.7 Å, which ranks 1.05 J/m² behind: contact potential −0.87 eV and work of separation 4.32 J/m², with a bare work function of 3.83 eV for HfMo₂ and Mo–Ti nearest across (its joined cell's furthest atom, of Ti, moved 0.41 Å)", "in the same DFT with TiAl ending in Al, Ti at 2.0 Å, which ranks 1.39 J/m² behind: contact potential +0.71 eV and work of separation 3.89 J/m², with a bare work function of 4.13 eV for TiAl and Mo–Al nearest across (its joined cell's furthest atom, of Al, moved 0.61 Å)"], "bonding": "shortest distance across 2.59 Å (Mo–Ti, the film's atom first); contacts within 1.17 times their covalent radii and 0.7 Å of both atoms' shortest: Mo–Ti 50.8 per nm² at 2.59–3.27 Å, Hf–Ti 4.2 per nm² at 3.03–3.29 Å", "structure": {"cell_A": [[2.806, 8.419, 0.0], [-14.031, 0.0, 0.0], [0.0, 0.0, 38.4]], "symbols": "Al Ti Al Ti Al Ti Al Ti Al Ti Al Ti Al Ti Al Ti Al Ti Al Ti Al Ti Al Ti Al Ti Al Ti Al Ti Al Ti Al Ti Al Ti Al Ti Al Ti Al Ti Al Ti Al Ti Al Ti Al Ti Al Ti Al Ti Al Ti Al Ti Al Ti Al Ti Al Ti Al Ti Al Ti Al Ti Al Ti Al Ti Al Ti Al Ti Al Ti Al Ti Al Ti Al Ti Al Ti Al Ti Hf Mo Hf Mo Mo Mo Hf Mo Hf Mo Mo Mo Hf Mo Hf Mo Mo Mo Hf Mo Hf Mo Mo Mo Hf Mo Hf Mo Mo Mo Hf Mo Hf Mo Mo Mo Hf Mo Hf Mo Mo Mo Hf Mo Hf Mo Mo Mo Hf Mo Hf Mo Mo Mo Hf Mo Hf Mo Mo Mo Hf Mo Hf Mo Mo Mo Hf Mo Hf Mo Mo Mo Hf Mo Hf Mo Mo Mo Hf Mo Hf Mo Mo Mo Hf Mo Hf Mo Mo Mo", "substrate_atoms": 90, "positions_from_the_learned_potential_A": [[-9.82, 1.4, 7.31], [-11.23, 0.0, 9.22], [-9.82, 1.4, 11.26], [-8.5, 8.37, 13.35], [-9.91, 1.3, 15.39], [-8.85, 7.56, 17.37], [-9.82, 4.21, 7.31], [-11.23, 2.81, 9.22], [-9.82, 4.21, 11.26], [-11.19, 2.73, 13.23], [-9.66, 4.08, 15.13], [-11.19, 1.79, 18.16], [-9.82, 7.02, 7.31], [-11.23, 5.61, 9.22], [-9.82, 7.02, 11.26], [-11.24, 5.61, 13.21], [-10.08, 6.84, 15.22], [-10.52, 4.82, 17.47], [-7.02, 1.4, 7.31], [-8.42, 0.0, 9.22], [-7.02, 1.4, 11.26], [-5.68, 8.38, 13.29], [-6.98, 1.32, 15.34], [-5.99, 8.13, 17.37], [-7.02, 4.21, 7.31], [-8.42, 2.81, 9.22], [-7.02, 4.21, 11.26], [-8.37, 2.74, 13.28], [-6.89, 4.15, 15.39], [-8.38, 2.64, 17.27], [-7.02, 7.02, 7.31], [-8.42, 5.61, 9.22], [-7.02, 7.02, 11.26], [-8.37, 5.57, 13.24], [-7.09, 6.81, 15.33], [-7.27, 5.18, 18.19], [-4.21, 1.4, 7.31], [-5.61, 0.0, 9.22], [-4.21, 1.4, 11.26], [-5.68, 0.02, 13.19], [-4.27, 1.45, 15.19], [-3.19, 8.31, 17.97], [-4.21, 4.21, 7.31], [-5.61, 2.81, 9.22], [-4.21, 4.21, 11.26], [-5.58, 2.79, 13.26], [-4.05, 4.08, 15.23], [-5.4, 2.79, 17.34], [-4.21, 7.02, 7.31], [-5.61, 5.61, 9.22], [-4.21, 7.02, 11.26], [-5.6, 5.58, 13.3], [-4.24, 7.1, 15.24], [-4.43, 5.57, 17.39], [-1.41, 1.4, 7.31], [-2.81, 0.0, 9.22], [-1.4, 1.4, 11.26], [-2.84, 0.05, 13.31], [-1.5, 1.65, 15.36], [-3.05, 0.27, 17.29], [-1.41, 4.21, 7.31], [-2.81, 2.81, 9.22], [-1.4, 4.21, 11.26], [-2.75, 2.85, 13.2], [-1.36, 4.32, 15.31], [-2.39, 3.23, 18.02], [-1.41, 7.02, 7.31], [-2.81, 5.61, 9.22], [-1.4, 7.02, 11.26], [-2.8, 5.64, 13.29], [-1.57, 7.21, 15.24], [-1.23, 5.95, 17.52], [-12.63, 1.4, 7.31], [-0.0, 0.0, 9.22], [-12.63, 1.4, 11.26], [-0.07, 0.04, 13.36], [-12.57, 1.5, 15.41], [-0.13, 0.54, 17.37], [1.4, 4.21, 7.31], [-0.0, 2.81, 9.22], [1.4, 4.21, 11.26], [0.05, 2.86, 13.34], [-12.38, 4.34, 15.2], [0.45, 3.48, 17.34], [1.4, 7.02, 7.31], [-0.0, 5.61, 9.22], [1.4, 7.02, 11.26], [-0.01, 5.68, 13.29], [1.23, 7.05, 15.53], [1.53, 6.61, 18.38], [-7.29, 5.09, 31.09], [-5.24, 2.82, 30.66], [-4.3, 5.62, 30.11], [-8.79, 4.78, 28.48], [-6.27, 3.94, 28.47], [-6.83, 6.47, 28.48], [-4.3, 5.63, 26.82], [-7.3, 5.06, 26.28], [-5.24, 2.81, 25.73], [-5.8, 5.33, 24.08], [-3.29, 4.48, 24.08], [-7.76, 3.65, 24.08], [-5.25, 2.81, 22.43], [-4.31, 5.61, 21.88], [-7.29, 5.06, 21.35], [-2.82, 5.83, 19.68], [-5.28, 6.79, 19.67], [-4.81, 4.16, 19.66], [1.69, 6.77, 31.09], [-10.29, 4.51, 30.66], [-9.35, 7.31, 30.11], [0.19, 6.47, 28.48], [-11.32, 5.63, 28.47], [2.15, 8.15, 28.48], [-9.36, 7.31, 26.82], [1.68, 6.74, 26.28], [-10.29, 4.5, 25.73], [-10.86, 7.02, 24.1], [-8.32, 6.18, 24.08], [1.21, 5.33, 24.1], [-10.28, 4.49, 22.46], [-9.37, 7.29, 21.9], [1.66, 6.7, 21.41], [-7.74, 7.66, 19.71], [-10.35, 8.38, 19.71], [-9.81, 5.94, 19.7], [-11.22, 1.72, 31.09], [-6.36, 7.87, 30.66], [-8.23, 2.26, 30.11], [-12.72, 1.42, 28.48], [-10.2, 0.57, 28.47], [-10.76, 3.1, 28.48], [-8.23, 2.26, 26.82], [-11.23, 1.69, 26.28], [-6.37, 7.86, 25.73], [-9.72, 1.96, 24.08], [-7.2, 1.12, 24.07], [-11.69, 0.28, 24.08], [-6.36, 7.87, 22.43], [-8.22, 2.24, 21.87], [-11.22, 1.69, 21.37], [-6.75, 2.55, 19.64], [-9.31, 3.48, 19.68], [-8.66, 0.94, 19.66], [-6.17, 0.03, 31.09], [-1.31, 6.19, 30.66], [-3.18, 0.57, 30.11], [-4.86, 8.15, 28.48], [-2.34, 7.31, 28.47], [-5.71, 1.42, 28.48], [-3.18, 0.57, 26.82], [-6.18, 0.01, 26.28], [-1.31, 6.18, 25.73], [-4.69, 0.28, 24.08], [0.65, 7.85, 24.09], [-3.84, 7.02, 24.08], [-1.33, 6.16, 22.46], [-3.2, 0.54, 21.89], [-3.36, 8.42, 21.32], [-1.71, 0.76, 19.68], [-4.24, 1.63, 19.61], [-0.87, 7.49, 19.72], [-2.24, 3.4, 31.09], [-0.19, 1.14, 30.66], [0.75, 3.94, 30.11], [-3.74, 3.1, 28.48], [-1.22, 2.26, 28.47], [-1.78, 4.79, 28.48], [0.75, 3.94, 26.82], [-2.25, 3.38, 26.28], [-0.19, 1.13, 25.73], [-0.76, 3.64, 24.08], [-12.25, 2.8, 24.09], [-2.72, 1.96, 24.08], [-0.2, 1.12, 22.44], [0.73, 3.91, 21.91], [-2.29, 3.32, 21.33], [-11.85, 4.17, 19.71], [-0.34, 4.92, 19.73], [0.23, 2.39, 19.69]], "relaxed_positions_A": [[-9.82, 1.4, 7.31], [-11.23, 0.0, 9.22], [-9.82, 1.4, 11.26], [-8.49, 8.4, 13.35], [-9.91, 1.32, 15.4], [-8.88, 7.5, 17.4], [-9.82, 4.21, 7.31], [-11.23, 2.81, 9.22], [-9.82, 4.21, 11.26], [-11.19, 2.74, 13.24], [-9.64, 4.12, 15.15], [-11.2, 1.75, 18.19], [-9.82, 7.02, 7.31], [-11.23, 5.61, 9.22], [-9.82, 7.02, 11.26], [-11.23, 5.6, 13.24], [-10.08, 6.89, 15.23], [-10.58, 4.75, 17.45], [-7.02, 1.4, 7.31], [-8.42, 0.0, 9.22], [-7.02, 1.4, 11.26], [-5.67, 8.39, 13.3], [-6.99, 1.32, 15.37], [-6.0, 8.15, 17.35], [-7.02, 4.21, 7.31], [-8.42, 2.81, 9.22], [-7.02, 4.21, 11.26], [-8.38, 2.77, 13.29], [-6.9, 4.17, 15.42], [-8.36, 2.63, 17.28], [-7.02, 7.02, 7.31], [-8.42, 5.61, 9.22], [-7.02, 7.02, 11.26], [-8.36, 5.59, 13.23], [-7.09, 6.84, 15.32], [-7.24, 5.17, 18.21], [-4.21, 1.4, 7.31], [-5.61, 0.0, 9.22], [-4.21, 1.4, 11.26], [-5.68, 0.02, 13.19], [-4.26, 1.45, 15.21], [-3.21, 8.34, 18.05], [-4.21, 4.21, 7.31], [-5.61, 2.81, 9.22], [-4.21, 4.21, 11.26], [-5.58, 2.78, 13.28], [-4.08, 4.09, 15.24], [-5.39, 2.79, 17.33], [-4.21, 7.02, 7.31], [-5.61, 5.61, 9.22], [-4.21, 7.02, 11.26], [-5.6, 5.59, 13.3], [-4.26, 7.11, 15.25], [-4.38, 5.58, 17.39], [-1.41, 1.4, 7.31], [-2.81, 0.0, 9.22], [-1.4, 1.4, 11.26], [-2.85, 0.06, 13.32], [-1.48, 1.62, 15.37], [-3.06, 0.28, 17.32], [-1.41, 4.21, 7.31], [-2.81, 2.81, 9.22], [-1.4, 4.21, 11.26], [-2.75, 2.84, 13.2], [-1.38, 4.29, 15.32], [-2.39, 3.21, 18.07], [-1.41, 7.02, 7.31], [-2.81, 5.61, 9.22], [-1.4, 7.02, 11.26], [-2.81, 5.64, 13.3], [-1.56, 7.21, 15.25], [-1.23, 5.92, 17.51], [-12.63, 1.4, 7.31], [-0.0, 0.0, 9.22], [-12.63, 1.4, 11.26], [-0.06, 0.04, 13.32], [-12.59, 1.46, 15.42], [-0.12, 0.54, 17.4], [1.4, 4.21, 7.31], [-0.0, 2.81, 9.22], [1.4, 4.21, 11.26], [0.04, 2.87, 13.36], [-12.42, 4.34, 15.23], [0.43, 3.45, 17.35], [1.4, 7.02, 7.31], [-0.0, 5.61, 9.22], [1.4, 7.02, 11.26], [-0.01, 5.67, 13.3], [1.24, 7.07, 15.54], [1.54, 6.59, 18.38], [-7.28, 5.05, 31.16], [-5.23, 2.79, 30.73], [-4.29, 5.59, 30.19], [-8.78, 4.75, 28.55], [-6.26, 3.91, 28.55], [-6.82, 6.44, 28.55], [-4.3, 5.59, 26.9], [-7.29, 5.03, 26.36], [-5.24, 2.78, 25.81], [-5.8, 5.31, 24.14], [-3.28, 4.46, 24.14], [-7.76, 3.63, 24.14], [-5.25, 2.79, 22.46], [-4.3, 5.59, 21.92], [-7.29, 5.05, 21.36], [-2.81, 5.82, 19.71], [-5.29, 6.78, 19.69], [-4.8, 4.15, 19.69], [1.7, 6.74, 31.16], [-10.28, 4.48, 30.73], [-9.35, 7.28, 30.19], [0.19, 6.44, 28.55], [-11.31, 5.59, 28.55], [2.16, 8.12, 28.55], [-9.35, 7.28, 26.9], [1.69, 6.71, 26.36], [-10.29, 4.47, 25.81], [-10.85, 6.99, 24.16], [-8.31, 6.16, 24.15], [1.21, 5.31, 24.15], [-10.28, 4.47, 22.48], [-9.36, 7.27, 21.95], [1.66, 6.69, 21.41], [-7.75, 7.63, 19.73], [-10.34, 8.37, 19.76], [-9.81, 5.91, 19.72], [-11.21, 1.69, 31.16], [-6.35, 7.84, 30.73], [-8.22, 2.22, 30.19], [-12.71, 1.38, 28.55], [-10.19, 0.54, 28.55], [-10.75, 3.07, 28.55], [-8.23, 2.23, 26.9], [-11.22, 1.66, 26.36], [-6.36, 7.83, 25.81], [-9.72, 1.95, 24.15], [-7.2, 1.1, 24.14], [-11.69, 0.26, 24.15], [-6.35, 7.85, 22.47], [-8.22, 2.23, 21.92], [-11.22, 1.67, 21.38], [-6.74, 2.54, 19.67], [-9.3, 3.43, 19.71], [-8.66, 0.91, 19.69], [-6.16, 0.0, 31.16], [-1.3, 6.16, 30.73], [-3.17, 0.54, 30.19], [-4.86, 8.12, 28.55], [-2.33, 7.28, 28.55], [-5.7, 1.39, 28.55], [-3.17, 0.54, 26.9], [-6.17, -0.02, 26.36], [-1.31, 6.15, 25.81], [-4.68, 0.26, 24.14], [0.65, 7.84, 24.15], [-3.84, 6.99, 24.14], [-1.33, 6.14, 22.49], [-3.2, 0.53, 21.93], [-3.35, 8.39, 21.33], [-1.69, 0.74, 19.72], [-4.23, 1.63, 19.65], [-0.86, 7.48, 19.73], [-2.23, 3.37, 31.16], [-0.18, 1.11, 30.73], [0.76, 3.91, 30.19], [-3.73, 3.07, 28.55], [-1.21, 2.23, 28.55], [-1.77, 4.75, 28.55], [0.75, 3.91, 26.9], [-2.24, 3.35, 26.36], [-0.18, 1.1, 25.81], [-0.76, 3.62, 24.15], [-12.25, 2.78, 24.15], [-2.72, 1.94, 24.14], [-0.19, 1.1, 22.48], [0.74, 3.9, 21.96], [-2.28, 3.3, 21.35], [-11.83, 4.14, 19.73], [-0.34, 4.92, 19.75], [0.24, 2.39, 19.73]], "largest_force_eV_per_A": 0.043}, "notes_on_the_results": {"warnings": ["The joined cell has rearranged, moving an atom of Ti in TiAl by 2.1 Å, and another search could end elsewhere."]}, "run_times": ["structure search with the learned potential PET-MAD and D3 (180 atoms): 539 s on 16 vCPUs (AMD EPYC).", "r²SCAN+rVV10 relaxation of a slab in our DFT code, 8 runs (90 to 180 atoms): 22 to 1,112 s each on 16 vCPUs (AMD EPYC, Intel Xeon).", "r²SCAN+rVV10 single point of a slab in our DFT code, 3 runs (180 atoms): 408 to 670 s each on 60 vCPUs (AMD EPYC, Intel Xeon).", "r²SCAN+rVV10 single point of a slab in our DFT code, 4 runs (90 atoms): 26 to 494 s each on 16 vCPUs (AMD EPYC, Intel Xeon)."]}